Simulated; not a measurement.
{"formula": "Hf2PdPt5", "space_group": "Pbam", "property": "relaxed structure and formation energy", "method": {"name": "r²SCAN", "program": "our DFT code", "known_error": "On alloys and other crystals with few anions or none in our tests, it missed measured formation enthalpies by 0.05 eV per atom and volumes by 1.5% on average. Its competing phases and elements may have used any of our builds. Put on one zero, their energies agreed within 0.13 meV per atom in nine of ten, but about one magnetic run in fifty ended in another state."}, "notes": ["A learned potential took the relaxation's first steps, and DFT finished it. No distortion of lower symmetry was looked for, except any that an order of spins or orbitals brings, so the crystal may be unstable against one.", "The values with spin–orbit coupling rest on a further run, with no atom moved. All the others leave it out. In our tests on six compounds, our DFT code and VASP differed by 0.01 eV per atom on average in the coupling's effect on the formation energy.", "The hull is built from a list of measured and predicted phases of these elements, in the same method. Most of those were relaxed by a learned potential and then loosely by DFT, which in a few left the potential's cell as it was.", "In our tests the cohesive energies of 22 transition metals missed by 0.4 eV per atom on average, and a compound carries its elements' errors in proportion.", "The states at the Fermi level are averaged over about 0.1 eV.", "A label such as Pt1 counts that element's sites, in the structure's order.", "The formation energy is relative to hcp Hf, fcc Pd (ferromagnetic in r²SCAN, unlike the real metal; the moments lower that metal by about 10 meV per Pd atom) and fcc Pt.", "Our list of phases has no other structure of this formula, so none was compared."], "values": {"formation_energy_eV_per_atom": -1.112, "energy_above_hull_meV_per_atom": 2, "cohesive_energy_eV_per_atom": 6.77, "band_gap_eV": 0.0, "states_at_fermi_level_per_eV_per_atom": 0.06, "unenhanced_sommerfeld_coefficient_mJ_per_K2_per_mol_of_atoms": 0.14, "density_g_per_cm3": 18.63, "volume_Å3_per_atom": 16.03, "magnetic_order": "none", "formation_energy_with_spin_orbit_eV_per_atom": -1.091, "band_gap_with_spin_orbit_eV": 0.0, "states_at_fermi_level_with_spin_orbit_per_eV_per_atom": 0.06, "dimensions_of_bonding": 3, "is_polar": false, "nearest_neighbours_Å": {"Hf–Pt": 2.82, "Pd–Pt": 2.82, "Pt–Pt": 2.83}, "neighbours": {"Hf": "10 Pt (1 at 2.82, 8 at 2.83 and 1 at 2.84 Å) and 2 Pd at 2.83 Å [cuboctahedron]", "Pd": "8 Pt (4 at 2.82 and 4 at 2.83 Å) and 4 Hf at 2.83 Å [cuboctahedron]", "Pt1": "6 Pt at 2.83 Å, 2 Pd at 2.83 Å and 4 Hf at 2.83 Å [cuboctahedron]", "Pt2": "4 Hf (1 at 2.82, 2 at 2.83 and 1 at 2.84 Å), 2 Pd at 2.82 Å and 6 Pt (2 at 2.83 and 4 at 2.84 Å) [cuboctahedron]", "Pt3": "7 Pt (3 at 2.83 and 4 at 2.84 Å), 4 Hf at 2.83 Å and 1 Pd at 2.83 Å [cuboctahedron]"}, "shortest_distances_of_other_pairs_Å": {"Hf–Hf": 3.99}, "lowest_mixture_of_other_formulas": [{"formula": "HfPt3", "space_group": "P6_3/mmc", "share_of_atoms": 0.5, "formation_energy_eV_per_atom": -1.15, "structure_is_from": "the Materials Project"}, {"formula": "HfPdPt2", "space_group": "P4/mmm", "share_of_atoms": 0.5, "formation_energy_eV_per_atom": -1.077, "structure_is_from": "OQMD"}], "energy_above_that_mixture_meV_per_atom": 2}, "structure": {"cell": {"a": 5.654, "b": 11.314, "c": 4.009}, "sites": [["Hf", "4g", 0.2489, 0.3749, 0], ["Pd", "2b", 0, 0, 0.5], ["Pt", "2d", 0, 0.5, 0.5], ["Pt", "4g", 0.2489, 0.1243, 0], ["Pt", "4h", 0.0008, 0.7499, 0.5]], "relaxed_in": "r²SCAN", "before_relaxation": {"source": "a calculated one from the Alexandria database", "space_group": "Pbam", "cell": {"a": 5.683, "b": 11.373, "c": 4.039}, "sites": [["Hf", "4g", 0.2483, 0.3748, 0], ["Pd", "2b", 0, 0, 0.5], ["Pt", "2d", 0, 0.5, 0.5], ["Pt", "4g", 0.2488, 0.1244, 0], ["Pt", "4h", 0.0011, 0.7498, 0.5]]}}, "notes_on_the_results": {"notes": ["The relaxed crystal is itself among the listed phases, one from Alexandria.", "No lower state came from starting with parallel spins.", "Its electrons could fill whole bands, but these overlap the next by at least 1.24 eV."]}, "run_times": {"relaxation_and_ground_state": ["The learned potential PET-MAD, first guess at the structure, which DFT may not use (16 atoms): 14 s on 4 vCPUs (Intel Xeon).", "Our DFT code, r²SCAN single point, 2 runs (16 atoms): 51 s (140 k-points, light settings) and 59 s (32 k-points, spin-polarised) on 4 vCPUs (Intel Xeon).", "Our DFT code, r²SCAN single point, 3 runs (16 atoms): from 11 s (378 k-points) to 14 s (140 k-points, spin-polarised, light settings) on 16 vCPUs (AMD EPYC), summing to 37 s.", "Our DFT code, r²SCAN relaxation (16 atoms, 160 k-points, 4 steps): 10 s on 16 vCPUs (AMD EPYC).", "Our DFT code, r²SCAN single point with band energies (16 atoms, 180 k-points, bands at 170 k-points): 48 s on 16 vCPUs (Intel Xeon).", "Our DFT code, r²SCAN single point with density of states (16 atoms, 72 k-points, 576-point k-mesh for the density of states): 22 s on 16 vCPUs (Intel Xeon).", "Our DFT code, r²SCAN+SOC single point with density of states (16 atoms, 72 k-points, 576-point k-mesh for the density of states): 59 s on 16 vCPUs (AMD EPYC).", "Together these used 55 vCPU-minutes."]}}